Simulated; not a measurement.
{"subject": "GaN with Ca on 6.25% of the Ga sites (2.7×10²¹ cm⁻³)", "series": ["Dopants on 6.25% of the Ga sites of GaN (2.7×10²¹ cm⁻³)", "Ca on Ga in GaN"], "host": {"name": "GaN", "space_group": "P6_3mc", "conventional_vectors_ang": {"a": [1.592, 2.757, 0.0], "b": [1.592, -2.757, 0.0], "c": [0.0, 0.0, -5.184]}, "about": "Its lattice was relaxed beforehand in our DFT code, with r²SCAN.", "conduction_edge_at": "Γ", "valence_edge_at": "Γ"}, "cell": {"about": "One neutral dopant in a periodic cell with the undoped lattice, so the dopants form an ordered array, all of them substitutional, with no pairs, clusters or compensating defects. It doesn't show whether so much can be dissolved, or how much of it would be active in a real sample. In particular, one neutral dopant can't form a negative DX centre by taking another's electron.", "formula": "Ga15N16Ca", "nearest_dopants_apart_ang": 6.4, "vectors_ang": [[3.184, -5.515, 0.0], [-3.184, -5.515, 0.0], [0.0, 0.0, -10.369]]}, "structure": {"method": "r²SCAN in VASP 6.6.1 (our patched build), on a k-mesh of 4×4×4, shifted off Γ, with our own optimiser. PBEsol first relaxed 6 starts with no symmetry in a cell of 72 atoms: the dopant on its site, with its neighbours moved out or in, with a bond broken in either of two ways, and shaken. r²SCAN then relaxed the lowest few there, each with the symmetry that it nearly had, and the best once more with no symmetry and a bond stretched. The lowest, and up to three others that might be lower at this concentration, were then relaxed in this cell. A form with less symmetry is taken only if it's lower by about 0.03 eV. In r²SCAN, a dopant whose valence differs from the replaced atom's began with a moment, and unless one is given lost it, or was lower without it. A hybrid's own relaxation, which wasn't run, might trap a carrier that this leaves free.", "site": "Ga site, beside 4 N", "point_group": "3m", "keeps_the_site's_symmetry": true, "dopant's_move_ang": 0.03, "bonds_ang": ["N 2.174", "N 2.174", "N 2.174", "N 2.212"], "moment_bohr_magnetons": 1.0, "the_replaced_atom's_bonds_ang": ["N 1.946", "N 1.946", "N 1.946", "N 1.954"], "atoms_near_the_dopant_ang": ["Ca 0.000 0.000 0.000", "N 0.000 2.052 -0.719", "N -1.777 -1.026 -0.719", "N 1.777 -1.026 -0.719", "N 0.000 0.000 2.213", "N 0.000 0.000 -3.181"]}, "lattice_strain": {"method": "r²SCAN in VASP 6.6.1 (our patched build): the doped cell's stress, less the undoped cell's and corrected for the plane waves' cutoff and the forces left on its atoms, over the host's stiffness. This is the strain that would free the cell, to first order, averaged over the dopant's orientations. It includes the free carriers' own effect. The bands below are at the undoped lattice, and the gap's further change is the undoped host's under this strain, in r²SCAN.", "known_error": "Against measured lattices, for 17 dopants in Si, Ge, diamond, GaAs, GaSb and two oxides, the median error in the strain over the dopants' density was 0.25 Å³, or 9%, with every sign right, which passed our check. In those oxides, Nb's in SrTiO₃ was 1% too large, and Sn's in In₂O₃ 37% too small. It has no layered host.", "mean_linear_strain_percent": 1.006, "by_axis_percent": {"across c": 1.005, "along c": 1.009}, "linear_strain_over_the_dopants'_density_ang3": 3.66, "gap's_further_change_eV": -0.208}, "bands": {"method": "Each method is a self-consistent run in VASP 6.6.1 (our patched build) on the structure above, with a Gaussian smearing of 0.08 eV and no spin–orbit coupling. Our own script unfolds its orbitals by projecting them on the host's Bloch states. A doped cell's band edge is where most of the weight of the host's edge state has gone, so the dopant's own states may lie in the gap beyond it. Where the dopant splits degenerate states, an edge or valley is the mean of those that fold onto one k-point of the cell. Changes are from the same cell with no dopant, and an edge's own shift is against the mean potential at the cores of the host's atoms beyond the dopant's neighbours. A share on an atom is that of the weight within all the atoms' spheres. Carriers count as free where over half of their orbital (or 35%, if that gives a whole number of them) lies on the host's few states nearest the edge, or nearly all on its nearest dozen, and the edge itself holds some. Two filled orbitals that share one such state evenly count as one. The plane waves reach 430 eV, with the PAW files Ca_sv, Ga_d_GW and N_GW. Levels are from the doped cell's valence edge, and their ranges are over the k-points that were run. The dopant's own are the states with over a quarter of their weight on it, within the energies that were looked at. For these levels, an edge that isn't well defined is taken as the undoped cell's, aligned by the potential at the cores, or, in a cell with no free carriers or partly filled band, as its lowest empty level, if that is higher.", "known_error": "Which of a dopant's carriers are bound, and its own levels, weren't checked against measurements, and one dopant in a cell can't be a mixture of charge states. Mo on 6.25% of In₂O₃'s In sites has no free electrons here in HSE06, though measured Mo-doped films have 2 to 5×10²⁰ cm⁻³. In our tests on F in ZnO and Al in Si, a cutoff of 620 eV with finer grids moved the meta-GGAs' change of gap, Fermi level and mass by at most 1%. For Al in 54 atoms of Si, a finer k-mesh moved HSE06's by 3%, 1% and under 1%. The array's shape matters. For 147 dopants in two shapes of cell, scaled to one concentration, r²SCAN's change of gap differed by a median of 0.012 eV (28% of it), and for one in ten by over 0.04 eV, or more than its own size. ", "HSE06, a screened hybrid": {"k_mesh": "3×3×3, through Γ", "spin": "It was started with a moment, and the array's moments are all parallel. An edge's level is the two spins' mean.", "outcome": "It gives no free carriers to the host's bands. The Fermi level lies in a partly filled band of the dopant's own making.", "moment_bohr_magnetons": {"cell": 1.0, "in_the_dopant's_sphere": 0.06, "in_its_neighbours'": 0.72}, "undoped_gap_eV": 3.199, "conduction_edge": {"shift_eV": 0.111, "weight_kept_percent": 94, "on_the_dopant_percent": 0.4, "minority_spin_over_majority_eV": 0.029}, "valence_edge": {"note": "It isn't well defined, since the dopant spreads its weight over levels that lie well apart.", "split_in_the_minority_spin_between": [{"shift_eV": -0.093, "weight_percent": 71}, {"shift_eV": 0.819, "weight_percent": 21}]}, "impurity_bands_in_the_gap": [{"spin": "minority", "mean_eV": 0.48, "range_eV": [0.41, 0.82], "filled_percent": 92, "on_the_dopant_percent": 10, "on_its_neighbours_percent": 71, "can_hold_electrons": 1}, {"spin": "minority", "mean_eV": 0.9, "range_eV": [0.82, 0.93], "filled_percent": 8, "on_the_dopant_percent": 12, "on_its_neighbours_percent": 72, "can_hold_electrons": 1}], "energies_looked_at_eV": [-1.1, 6.8]}, "r²SCAN, a meta-GGA": {"k_mesh": "6×6×6, shifted off Γ", "spin": "It was started with a moment, and the array's moments are all parallel. An edge's level is the two spins' mean.", "outcome": "It gives no free carriers.", "moment_bohr_magnetons": {"cell": 1.0, "in_the_dopant's_sphere": 0.06, "in_its_neighbours'": 0.68}, "undoped_gap_eV": 2.327, "conduction_edge": {"shift_eV": 0.127, "weight_kept_percent": 94, "on_the_dopant_percent": 0.4, "minority_spin_over_majority_eV": 0.037}, "valence_edge": {"note": "It isn't well defined, since the dopant spreads its weight over levels that lie well apart.", "split_in_the_minority_spin_between": [{"shift_eV": -0.093, "weight_percent": 63}, {"shift_eV": 0.343, "weight_percent": 29}]}, "gap_between_the_cell's_filled_and_empty_bands_at_the_k_points_run_eV": -0.011, "valence_band_at_the_level_that_one_hole_for_each_dopant_would_reach": {"slope_over_the_undoped_band's": 0.87, "at_each_pair_of_k_points": [0.88, 0.86], "with_only_the_seven_nearest_put_down_to_the_array": 0.84, "with_the_array's_own_slowing": 0.64, "weight_kept_percent": 61, "on_the_dopant_percent": 1.1, "mostly_in_its_shell": "d", "on_the_replaced_atom_when_undoped_percent": 1.5}, "impurity_bands_in_the_gap": [{"spin": "minority", "mean_eV": 0.29, "range_eV": [0.04, 0.47], "filled_percent": 50, "on_the_dopant_percent": 11, "on_its_neighbours_percent": 69, "can_hold_electrons": 2}], "energies_looked_at_eV": [-1.1, 6.0], "notes": ["The cell's own gap is negative, as its filled and empty bands overlap."]}, "TASK, a meta-GGA made for band gaps": {"k_mesh": "6×6×6, shifted off Γ", "spin": "It was started with a moment, and the array's moments are all parallel. An edge's level is the two spins' mean.", "outcome": "It gives no free carriers.", "moment_bohr_magnetons": {"cell": 1.0, "in_the_dopant's_sphere": 0.08, "in_its_neighbours'": 0.72}, "undoped_gap_eV": 2.987, "conduction_edge": {"shift_eV": 0.129, "weight_kept_percent": 94, "on_the_dopant_percent": 0.3, "minority_spin_over_majority_eV": 0.024}, "valence_edge": {"note": "It isn't well defined, since the dopant spreads its weight over levels that lie well apart.", "split_in_the_minority_spin_between": [{"shift_eV": -0.098, "weight_percent": 63}, {"shift_eV": 0.361, "weight_percent": 30}]}, "gap_between_the_cell's_filled_and_empty_bands_at_the_k_points_run_eV": -0.018, "impurity_bands_in_the_gap": [{"spin": "minority", "mean_eV": 0.32, "range_eV": [0.1, 0.49], "filled_percent": 50, "on_the_dopant_percent": 10, "on_its_neighbours_percent": 70, "can_hold_electrons": 2}], "energies_looked_at_eV": [-1.1, 6.6], "notes": ["The cell's own gap is negative, as its filled and empty bands overlap."]}, "LAK, a meta-GGA made for gaps and bonding": {"k_mesh": "6×6×6, shifted off Γ", "spin": "It was started with a moment, and the array's moments are all parallel. An edge's level is the two spins' mean.", "outcome": "It gives no free carriers.", "moment_bohr_magnetons": {"cell": 1.0, "in_the_dopant's_sphere": 0.06, "in_its_neighbours'": 0.7}, "undoped_gap_eV": 2.704, "conduction_edge": {"shift_eV": 0.119, "weight_kept_percent": 94, "on_the_dopant_percent": 0.4, "minority_spin_over_majority_eV": 0.034}, "valence_edge": {"note": "It isn't well defined, since the dopant spreads its weight over levels that lie well apart.", "split_in_the_minority_spin_between": [{"shift_eV": -0.091, "weight_percent": 64}, {"shift_eV": 0.349, "weight_percent": 29}]}, "gap_between_the_cell's_filled_and_empty_bands_at_the_k_points_run_eV": -0.007, "valence_band_at_the_level_that_one_hole_for_each_dopant_would_reach": {"slope_over_the_undoped_band's": 0.86, "at_each_pair_of_k_points": [0.86, 0.85], "with_only_the_seven_nearest_put_down_to_the_array": 0.83, "with_the_array's_own_slowing": 0.63, "weight_kept_percent": 59, "on_the_dopant_percent": 1.2, "mostly_in_its_shell": "d", "on_the_replaced_atom_when_undoped_percent": 1.5}, "impurity_bands_in_the_gap": [{"spin": "minority", "mean_eV": 0.3, "range_eV": [0.06, 0.47], "filled_percent": 50, "on_the_dopant_percent": 10, "on_its_neighbours_percent": 70, "can_hold_electrons": 2}], "energies_looked_at_eV": [-1.1, 6.3], "notes": ["The cell's own gap is negative, as its filled and empty bands overlap."]}, "agreement": "The methods agree on the number of free carriers."}, "run_times": ["PBEsol relaxation of a doped cell in VASP, 6 runs (72 atoms): 322 to 546 s each on 8 vCPUs (AMD EPYC).", "r²SCAN relaxation of a doped cell in VASP, 2 runs (72 atoms): 2,370 to 3,991 s each on 32 vCPUs (AMD EPYC, Intel Xeon).", "r²SCAN relaxation of a doped cell in VASP (32 atoms): 1,816 s on 16 vCPUs (AMD EPYC).", "r²SCAN stress of the doped cell in VASP (32 atoms): 1,068 s on 32 vCPUs (AMD EPYC).", "r²SCAN stress of the undoped cell in VASP (32 atoms): 796 s on 16 vCPUs (AMD EPYC).", "r²SCAN bands of the doped cell in VASP (32 atoms): 588 s on 32 vCPUs (AMD EPYC).", "r²SCAN bands of the undoped cell in VASP (32 atoms): 244 s on 32 vCPUs (AMD EPYC).", "TASK bands of the doped cell in VASP (32 atoms): 598 s on 32 vCPUs (AMD EPYC).", "TASK bands of the undoped cell in VASP (32 atoms): 500 s on 32 vCPUs (AMD EPYC).", "LAK bands of the doped cell in VASP (32 atoms): 519 s on 32 vCPUs (AMD EPYC).", "LAK bands of the undoped cell in VASP (32 atoms): 265 s on 32 vCPUs (AMD EPYC).", "HSE06 bands of the doped cell in VASP (32 atoms): 6,288 s on 32 vCPUs (AMD EPYC).", "HSE06 bands of the undoped cell in VASP (32 atoms): 5,258 s on 32 vCPUs (AMD EPYC)."]}